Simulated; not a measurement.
{"material": "amorphous SiO₂/largely crystalline HfO₂ with an oxide layer of 75% Ta and 25% Mg", "family": "dipole layers between amorphous silica and largely crystalline hafnia", "design": {"dopant": "Mg", "codopant": "Ta", "share": 75}, "added_cations_1e14_per_cm2": {"Mg": 1.81, "Ta": 5.44}, "method": "Learned potentials made this structure. NEP89 quenched the two films, and PET-MAD relaxed them, and then, with every mass set to 25 u, melted the middle of the stack at 5000 K, held it at 3200 K for 4.5 ps, cooled it to 1400 K in 9 ps and then to 100 K, and relaxed it. r²SCAN at 500 eV (PAW, Γ point, dipole correction) then relaxed it for up to 12 steps, towards 0.12 eV/Å. Atoms tagged 0 stayed where the potentials put them, and those tagged 2 moved as one body. The undoped stacks' and crystalline oxides' values were calculated beforehand in the DFT code, with the same PAW files. A threshold shift is the vacuum step of a blank, which is the same stack with a layer of HfO₂, less this stack's.", "check_against_measurements": "This method missed its check: for six elements, differences between mean shifts were 0.32 V off, where 0.25 was allowed and predicting no change gives 0.44. That supports a large change's direction, and not its size. The other quantities are unchecked.", "limits": "There is no silicon channel, gate metal or fixed charge, and the layer was put at the interface by hand. The potentials have no explicit long-range electrostatics. PET-MAD's energies favour large dipoles more than r²SCAN's do, so it probably exaggerates differences between layers. The slab's free faces can set its gap. The melt's height is fixed by an assumed volume for each oxide, which the added thickness mostly repeats.", "note": "This is one small glass. Its step scatters from glass to glass by 0.6 to 1.2 V, depending on the layer, so only the mean of many is a prediction. A state's shares are as the DFT code divides it among the atoms, and another division would give other shares.", "zero_of_the_shifts": "The blank only adds HfO₂ to HfO₂, which should shift nothing, yet its vacuum step lies 0.26 ± 0.05 V from that of the stack with no layer, for an unknown cause. So the zero of these shifts is unsure by about that much, and those from the blank were mostly more negative than the measured ones. This layer's mean shift is negative from the blank and positive from the stack with no layer, so the calculation doesn't show which way it moves a threshold.", "threshold_shift_of_all_cells_V": {"mean": -0.148, "standard_error": 0.067, "cells": 127, "mean_from_the_stack_with_no_layer": 0.116}, "r2SCAN": {"vacuum_step_hafnia_less_silica_eV": -1.553, "slab_gap_eV": 3.565, "highest_filled_state_shares": {"O": 0.95, "Si": 0.04, "Hf": 0.0, "Ta": 0.0, "Mg": 0.01}, "lowest_empty_state_shares": {"O": 0.37, "Si": 0.0, "Hf": 0.11, "Ta": 0.53, "Mg": 0.0}, "threshold_shift_V": 0.135, "largest_force_left_eV_per_angstrom": 0.127, "dopants": {"Mg": {"effective_coordination_number": 4.19, "oxygen_bond_angstrom": 2.015, "share_of_its_oxygens_on_Si": 0.62, "share_of_its_oxygens_on_Hf": 0.5}, "Ta": {"effective_coordination_number": 5.08, "oxygen_bond_angstrom": 1.936, "share_of_its_oxygens_on_Si": 0.29, "share_of_its_oxygens_on_Hf": 0.64}}, "Si_O_Si_bridges": 42, "oxygens_on_one_Si": 12, "O_O_bonds": 0}, "structure_from_the_learned_potentials": {"cell_angstrom": [10.5, 10.5, 29.0], "elements": "O O O O O O Si O O O O O Si Si O O Si O O Si O O Si Si O O O Si O Si Si O O O O O Si O O O Si O O Si Si Si O Si Si Si Si Si O O Si Si O O O O O Si O O Si O O O O O O O Hf O Hf Hf O Hf Hf Hf O Hf O O O O O O O Hf Hf O Hf Hf O O O O Hf O O O Hf O O O O Hf O O O O O Hf O O O Hf Hf Hf O Hf O O O Hf Hf O O O O O O O O O O Hf Hf O O O Hf O O O O Ta O Ta O Ta O Mg Ta Ta O O Ta O O O O O O Mg O O O", "tags": "1101110100001111010000111111010101100110101000101111100111111001100000012111212122221221212121112122112121121112211121111222212211221222212111221111111111111111111111111", "positions_angstrom": [[7.622, 4.388, 10.905], [7.318, 9.524, 12.039], [5.738, 10.232, 6.119], [6.131, 8.089, 10.314], [2.008, 5.377, 12.252], [4.645, 1.948, 10.03], [6.43, 6.566, 7.347], [0.513, 7.524, 11.871], [1.25, 0.537, 7.232], [0.655, 1.933, 5.112], [3.642, 8.702, 6.557], [6.142, 5.999, 8.869], [4.581, 1.518, 14.294], [5.162, 6.903, 9.843], [10.063, 1.326, 8.897], [4.979, 5.183, 16.512], [0.728, 7.141, 7.748], [2.239, 1.974, 9.222], [9.621, 7.134, 5.201], [8.644, 1.46, 8.086], [10.139, 5.967, 7.506], [3.02, 0.403, 5.439], [3.64, 5.322, 12.208], [10.066, 1.626, 12.833], [9.011, 0.814, 16.172], [9.086, 2.294, 11.709], [0.613, 9.676, 10.634], [0.516, 6.042, 12.488], [0.461, 9.756, 5.006], [7.521, 8.244, 11.171], [0.999, 1.764, 8.269], [4.382, 6.234, 11.096], [2.16, 6.698, 7.096], [0.822, 7.395, 9.327], [6.56, 2.197, 11.641], [4.944, 6.432, 6.633], [1.363, 0.512, 5.616], [7.821, 2.342, 9.226], [9.006, 0.5, 13.52], [7.773, 0.113, 7.86], [3.514, 0.979, 9.414], [8.379, 9.39, 5.69], [4.049, 5.849, 13.713], [7.14, 9.61, 6.747], [4.124, 10.233, 6.496], [3.674, 7.267, 7.268], [4.399, 1.389, 12.665], [10.28, 2.947, 6.096], [0.017, 8.193, 10.492], [9.225, 10.196, 14.98], [1.718, 10.364, 11.594], [7.85, 2.801, 10.779], [9.9, 5.204, 11.644], [0.056, 8.493, 7.153], [9.87, 8.713, 5.7], [4.916, 2.423, 11.542], [0.919, 1.216, 12.047], [2.755, 8.056, 15.451], [4.273, 3.854, 11.892], [8.499, 6.328, 16.513], [0.054, 2.357, 14.168], [9.252, 5.818, 6.149], [8.962, 2.128, 6.634], [8.912, 8.256, 10.252], [8.312, 5.343, 12.031], [9.746, 4.379, 5.505], [3.961, 7.389, 8.863], [6.796, 8.162, 7.41], [7.65, 5.815, 6.555], [4.055, 0.388, 7.99], [0.745, 3.134, 7.412], [3.024, 10.482, 10.597], [5.228, 6.673, 22.464], [5.254, 4.24, 20.125], [5.072, 0.707, 18.357], [8.85, 5.679, 18.508], [5.227, 2.789, 23.937], [7.028, 8.371, 19.865], [3.477, 4.085, 23.567], [1.746, 0.413, 18.513], [1.728, 2.79, 23.939], [6.979, 9.336, 23.564], [10.478, 0.306, 22.178], [6.977, 2.835, 21.982], [10.442, 9.825, 18.426], [5.23, 8.041, 23.935], [5.227, 10.481, 23.989], [2.532, 5.388, 16.307], [3.476, 2.834, 21.982], [1.737, 5.745, 18.583], [3.478, 9.335, 23.564], [8.676, 6.951, 20.153], [6.975, 4.085, 23.567], [0.007, 3.133, 19.884], [3.491, 9.882, 18.312], [3.502, 4.458, 18.406], [3.478, 0.307, 22.175], [7.234, 1.537, 18.36], [8.726, 6.671, 22.465], [10.481, 8.086, 21.978], [1.785, 9.439, 20.027], [8.791, 1.654, 20.329], [10.478, 9.333, 23.566], [1.665, 1.698, 20.29], [3.479, 5.558, 22.178], [8.039, 9.095, 15.202], [8.762, 9.594, 20.284], [1.727, 6.671, 22.462], [1.591, 0.228, 16.497], [8.479, 3.479, 15.977], [6.186, 1.385, 14.527], [8.728, 8.04, 23.936], [8.727, 10.482, 23.994], [6.999, 3.125, 19.836], [5.245, 2.41, 17.045], [6.569, 7.287, 18.122], [10.478, 2.833, 21.985], [10.409, 2.591, 16.151], [0.054, 8.335, 19.87], [3.459, 3.116, 19.968], [0.2, 4.512, 15.739], [5.229, 1.422, 22.464], [3.479, 8.084, 21.98], [1.727, 5.231, 23.99], [5.227, 5.231, 23.991], [5.251, 5.678, 18.618], [1.728, 1.421, 22.466], [8.729, 2.79, 23.939], [5.286, 6.997, 20.316], [3.506, 7.01, 18.345], [8.724, 5.231, 23.993], [6.976, 5.557, 22.177], [1.745, 6.933, 20.302], [6.981, 8.086, 21.979], [1.727, 8.04, 23.934], [6.98, 0.309, 22.176], [1.728, 10.481, 23.992], [3.593, 8.421, 19.792], [10.477, 4.085, 23.568], [5.22, 1.728, 20.223], [5.434, 9.568, 19.779], [0.096, 7.012, 18.347], [8.73, 1.423, 22.468], [10.475, 5.558, 22.179], [7.033, 4.65, 18.407], [2.15, 9.682, 12.996], [1.724, 4.279, 20.096], [9.121, 5.194, 15.14], [10.5, 4.507, 18.309], [8.857, 0.391, 18.787], [3.986, 2.964, 14.789], [6.781, 8.558, 16.53], [10.308, 1.815, 18.27], [7.082, 2.076, 16.204], [2.094, 9.73, 14.956], [3.873, 6.438, 15.477], [3.689, 0.321, 14.905], [7.821, 9.366, 18.1], [3.613, 3.445, 16.615], [8.758, 4.185, 20.095], [10.358, 6.193, 13.955], [5.796, 10.072, 16.778], [7.689, 6.823, 11.981], [8.064, 4.796, 13.541], [5.464, 7.588, 15.623], [7.06, 0.622, 12.919], [1.882, 2.825, 16.597], [3.32, 1.884, 18.359], [0.156, 9.502, 14.812]]}, "structure_after_r2SCAN": {"cell_angstrom": [10.5, 10.5, 29.0], "elements": "O O O O O O Si O O O O O Si Si O O Si O O Si O O Si Si O O O Si O Si Si O O O O O Si O O O Si O O Si Si Si O Si Si Si Si Si O O Si Si O O O O O Si O O Si O O O O O O O Hf O Hf Hf O Hf Hf Hf O Hf O O O O O O O Hf Hf O Hf Hf O O O O Hf O O O Hf O O O O Hf O O O O O Hf O O O Hf Hf Hf O Hf O O O Hf Hf O O O O O O O O O O Hf Hf O O O Hf O O O O Ta O Ta O Ta O Mg Ta Ta O O Ta O O O O O O Mg O O O", "tags": "1101110100001111010000111111010101100110101000101111100111111001100000012111212122221221212121112122112121121112211121111222212211221222212111221111111111111111111111111", "positions_angstrom": [[7.873, 4.364, 10.899], [7.478, 9.427, 12.084], [5.738, 10.232, 6.119], [6.258, 8.068, 10.309], [2.218, 5.333, 12.204], [4.694, 2.022, 9.983], [6.43, 6.566, 7.347], [0.747, 7.535, 11.872], [1.25, 0.537, 7.232], [0.655, 1.933, 5.112], [3.642, 8.702, 6.557], [6.142, 5.999, 8.869], [5.046, 1.413, 14.177], [5.208, 6.945, 9.835], [10.068, 1.31, 8.895], [5.333, 5.005, 16.366], [0.728, 7.141, 7.748], [2.255, 1.971, 9.21], [9.621, 7.134, 5.201], [8.644, 1.46, 8.086], [10.139, 5.967, 7.506], [3.02, 0.403, 5.439], [3.841, 5.316, 12.226], [10.354, 1.535, 12.742], [9.479, 0.613, 16.101], [9.164, 2.13, 11.746], [0.75, 9.654, 10.617], [0.76, 6.034, 12.439], [0.461, 9.756, 5.006], [7.643, 8.158, 11.196], [0.999, 1.764, 8.269], [4.506, 6.285, 11.127], [2.16, 6.698, 7.096], [0.893, 7.365, 9.319], [6.702, 2.184, 11.557], [4.944, 6.432, 6.633], [1.363, 0.512, 5.616], [7.874, 2.373, 9.207], [9.458, 0.29, 13.431], [7.773, 0.113, 7.86], [3.573, 1.035, 9.381], [8.379, 9.39, 5.69], [4.233, 5.821, 13.737], [7.14, 9.61, 6.747], [4.124, 10.233, 6.496], [3.674, 7.267, 7.268], [4.622, 1.348, 12.597], [10.28, 2.947, 6.096], [0.154, 8.167, 10.51], [9.682, 10.002, 14.9], [1.902, 10.365, 11.5], [8.004, 2.785, 10.762], [10.12, 5.241, 11.584], [0.056, 8.493, 7.153], [9.87, 8.713, 5.7], [5.071, 2.422, 11.492], [1.144, 1.272, 11.82], [3.248, 8.134, 15.377], [4.497, 3.866, 11.897], [9.032, 6.155, 16.449], [0.434, 2.221, 14.053], [9.252, 5.818, 6.149], [8.962, 2.128, 6.634], [9.048, 8.184, 10.302], [8.547, 5.309, 12.037], [9.746, 4.379, 5.505], [3.961, 7.389, 8.863], [6.796, 8.162, 7.41], [7.65, 5.815, 6.555], [4.055, 0.388, 7.99], [0.745, 3.134, 7.412], [3.191, 10.457, 10.516], [5.833, 6.548, 22.32], [5.824, 4.1, 20.009], [5.642, 0.528, 18.246], [9.388, 5.554, 18.417], [5.832, 2.664, 23.793], [7.625, 8.242, 19.738], [4.082, 3.96, 23.423], [2.3, 0.323, 18.384], [2.333, 2.665, 23.795], [7.584, 9.211, 23.42], [11.083, 0.181, 22.034], [7.582, 2.71, 21.838], [11.041, 9.699, 18.273], [5.835, 7.916, 23.791], [5.832, 10.356, 23.845], [2.795, 5.656, 16.395], [4.08, 2.709, 21.838], [2.261, 5.613, 18.406], [4.083, 9.21, 23.42], [9.241, 6.83, 20.061], [7.58, 3.96, 23.423], [0.567, 3.017, 19.745], [4.02, 9.768, 18.144], [4.068, 4.357, 18.305], [4.083, 0.182, 22.031], [7.803, 1.369, 18.254], [9.33, 6.546, 22.321], [11.086, 7.961, 21.834], [2.362, 9.347, 19.897], [9.4, 1.522, 20.182], [11.083, 9.208, 23.422], [2.258, 1.57, 20.131], [4.084, 5.433, 22.034], [8.518, 8.876, 15.064], [9.348, 9.478, 20.139], [2.332, 6.546, 22.318], [1.988, 0.38, 16.32], [9.037, 3.273, 15.937], [6.652, 1.277, 14.357], [9.333, 7.915, 23.792], [9.332, 10.357, 23.85], [7.565, 2.98, 19.695], [5.879, 2.202, 16.918], [7.189, 7.111, 18.032], [11.083, 2.708, 21.841], [11.042, 2.455, 16.044], [0.645, 8.233, 19.738], [4.017, 3.002, 19.835], [0.726, 4.348, 15.522], [5.834, 1.297, 22.32], [4.084, 7.96, 21.836], [2.332, 5.106, 23.846], [5.832, 5.106, 23.847], [5.814, 5.552, 18.519], [2.332, 1.296, 22.322], [9.334, 2.666, 23.795], [5.871, 6.855, 20.19], [4.173, 6.935, 18.171], [9.329, 5.106, 23.849], [7.581, 5.432, 22.033], [2.387, 6.845, 20.136], [7.586, 7.961, 21.835], [2.332, 7.915, 23.79], [7.585, 0.184, 22.032], [2.333, 10.356, 23.848], [4.148, 8.285, 19.646], [11.082, 3.96, 23.424], [5.802, 1.589, 20.086], [5.998, 9.415, 19.621], [0.623, 6.889, 18.265], [9.334, 1.298, 22.324], [11.08, 5.433, 22.035], [7.576, 4.486, 18.27], [2.394, 9.784, 12.928], [2.281, 4.142, 19.963], [9.571, 4.994, 15.078], [11.036, 4.382, 18.165], [9.433, 0.256, 18.617], [4.536, 2.871, 14.714], [7.308, 8.383, 16.434], [10.876, 1.699, 18.133], [7.671, 1.829, 16.053], [2.515, 9.747, 14.857], [4.219, 6.444, 15.507], [4.176, 0.239, 14.849], [8.41, 9.194, 17.964], [4.3, 3.245, 16.562], [9.317, 4.062, 19.975], [10.658, 6.144, 13.92], [6.382, 9.941, 16.662], [7.812, 6.737, 12.008], [8.41, 4.673, 13.525], [5.921, 7.434, 15.629], [7.534, 0.627, 12.747], [2.48, 2.898, 16.53], [3.92, 1.777, 18.198], [0.611, 9.31, 14.832]]}, "run_times": ["melt and quench of 2 cells with the learned potential PET-MAD, 64 runs (169 atoms): 2,224 to 4,476 s each on 4 vCPUs (AMD EPYC, Intel Xeon).", "r²SCAN relaxation, 128 runs (169 atoms): 119 to 1,225 s each on 16 vCPUs (AMD EPYC, Intel Xeon).", "HSE06 single point, 4 runs (169 atoms): 440 to 830 s each on 16 vCPUs (AMD EPYC, Intel Xeon)."]}